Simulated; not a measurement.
{"formula": "Cs3Y2ThS6", "space_group": "C2/m", "property": "Bader charges", "method": {"name": "r²SCAN+rVV10, with Bader's analysis of the density", "program": "our DFT code", "known_error": "In our tests on over 100 crystals, our DFT code's and VASP's mean charges of an element differed by 0.01 e in the median, and by about 0.3 e at most, in perchlorates, where our DFT code's match a calculation with all the electrons."}, "notes": ["A Bader charge is not an oxidation state: in a salt it's usually smaller, and in an alloy it also counts how the atoms share the space.", "Our own script averages the atoms' charges, and gives any maximum of the density on a bond between two like atoms of a non-metal or metalloid to those atoms.", "Electrons between the atoms, as in an electride, count as an atom's unless the density has a maximum there.", "The values leave out spin–orbit coupling."], "values": {"mean_charges_e": {"Cs": 0.74, "Y": 1.98, "Th": 2.29, "S": -1.41}, "mean_basin_volumes_Å3": {"Cs": 35.3, "Y": 15.1, "Th": 21.6, "S": 31.9}}, "structure": {"cell": {"a": 7.078, "b": 12.259, "c": 8.386, "beta": 106.34}, "sites": [["Cs", "2a", 0, 0, 0], ["Cs", "4g", 0, 0.3333, 0], ["Y", "4h", 0, 0.1666, 0.5], ["Th", "2d", 0, 0.5, 0.5], ["S", "4i", 0.225, 0, 0.6856], ["S", "8j", 0.2302, 0.3315, 0.6855]], "relaxed_in": "r²SCAN+rVV10", "starting_structure": "a calculated one from the Alexandria database"}, "ground_state": {"method": "r²SCAN+rVV10", "program": "our DFT code", "energy_above_hull_meV_per_atom": 17, "magnetic_order": "none"}, "notes_on_the_results": {"notes": ["The remaining notes are on the crystal's structure and ground state.", "The ground state's Fermi level lies about 0.5 eV above a gap of about 2.7 eV, with 1 electron between them for every 12 atoms."]}, "run_times": {"this_property": ["Our DFT code, r²SCAN+rVV10 single point with Bader charges (12 atoms, 240 k-points): 27 s on 16 vCPUs (Intel Xeon)."]}}